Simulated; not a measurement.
{"formula": "KNF6", "space_group": "R-3m", "property": "band gap", "method": {"name": "HSE06, without phonons or spin–orbit coupling, but for the values that name the coupling", "program": "dft"}, "notes": ["Coordinates of k are in the reciprocal axes of the conventional cell."], "structure": {"cell": {"a": 5.112, "c": 13.491}, "sites": [["K", "3a", 0, 0, 0], ["N", "3b", 0, 0, 0.5], ["F", "18h", 0.1442, 0.8558, 0.4333]], "relaxed_in": "r²SCAN", "starting_structure": "a calculated one, made by putting other elements into a structure from the Materials Project or the Crystallography Open Database and relaxing it with the learned potential PET-OMat"}, "values": {"band_gap_eV": 4.33, "gap_type": "indirect", "valence_top_at": "zone-boundary point k = (0, 0, 1.5)", "conduction_bottom_at": "Γ", "least_direct_gap_eV": 4.43, "least_direct_gap_at": "Γ", "band_gap_with_spin_orbit_eV": 4.32}, "ground_state": {"method": "r²SCAN", "program": "dft", "energy_above_hull_meV_per_atom": 251, "band_gap_eV": 2.39, "magnetic_order": "none"}, "notes_on_the_results": {"notes": ["The gap with spin–orbit coupling is HSE06's, less the 0.01 eV that the coupling takes from the gap in r²SCAN on this structure."], "on_the_method": {"known_error": "In our tests on ten ionic halides to which it gave 4 to 6 eV, HSE06 was 1.1 to 2.6 eV narrower than the measured band gap."}}, "run_times": {"this_property": ["HSE06 single point with band energies (8 atoms, 108 k-points, bands at 2 k-points): 7 s on 16 vCPUs (AMD EPYC).", "r²SCAN+SOC single point with band energies (8 atoms, 108 k-points, with a search for the band edges over many further k-points): 3 s on 16 vCPUs (AMD EPYC).", "Together these used 2.7 vCPU-minutes.", "Of these, the runs added for a study of the band edges with spin–orbit coupling (methods run: r²SCAN+SOC) used 48 vCPU-seconds.", "A calculation may also rest on runs that weren't added for it."]}}